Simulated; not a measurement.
{"formula": "Rb3K2NaI6", "space_group": "C2/m", "property": "Bader charges", "method": {"name": "r²SCAN+rVV10, with Bader's analysis of the density", "program": "our DFT code", "known_error": "In our tests on over 100 crystals, our DFT code's and VASP's mean charges of an element differed by 0.01 e in the median, and by about 0.3 e at most, in perchlorates, where our DFT code's match a calculation with all the electrons."}, "notes": ["A Bader charge is not an oxidation state: in a salt it's usually smaller, and in an alloy it also counts how the atoms share the space.", "Our own script averages the atoms' charges, and gives any maximum of the density on a bond between two like atoms of a non-metal or metalloid to those atoms.", "The values leave out spin–orbit coupling.", "The remaining notes are on the crystal's structure and ground state.", "The gap of a halide in r²SCAN+rVV10 is typically 25 to 35% too narrow, by our tests.", "With spin–orbit coupling a gap in r²SCAN+rVV10 is usually too narrow, so it needn't be nearer the real one than the gap without."], "structure": {"cell": {"a": 8.623, "b": 14.921, "c": 8.679, "beta": 109.38}, "sites": [["Rb", "2a", 0, 0, 0], ["Rb", "4g", 0, 0.3284, 0], ["K", "4h", 0, 0.1653, 0.5], ["Na", "2d", 0, 0.5, 0.5], ["I", "4i", 0.2591, 0, 0.7329], ["I", "8j", 0.2351, 0.3404, 0.7281]], "relaxed_in": "r²SCAN+rVV10", "starting_structure": "a calculated one from the Alexandria database"}, "values": {"mean_charges_e": {"Rb": 0.82, "K": 0.83, "Na": 0.88, "I": -0.83}, "mean_basin_volumes_Å3": {"Rb": 30.3, "K": 22.7, "Na": 11.2, "I": 62.5}}, "ground_state": {"method": "r²SCAN+rVV10", "program": "our DFT code", "energy_above_hull_meV_per_atom": 11, "magnetic_order": "none"}, "run_times": {"this_property": ["Our DFT code, r²SCAN+rVV10 single point with Bader charges (12 atoms, 84 k-points): 8 s on 16 vCPUs (AMD EPYC)."]}}